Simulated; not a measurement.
{"property": "adsorption energy", "adsorbate": "HCHO", "adsorbate_name": "formaldehyde", "adsorbate_formula": "CH2O", "surface": "bare monoclinic ZrO₂(-111)", "series": ["Adsorption of HCHO on bare oxides, changing the oxide"], "definition": "The energy of the slab with one adsorbate, less those of the relaxed clean slab and the free adsorbate, so that a negative one means binding. It has no zero-point, thermal or spin–orbit term.", "method": "Plane-wave PAW DFT, with a dipole correction and Gaussian smearing of 0.01 eV, extrapolated to none. r²SCAN+rVV10 relaxed the slabs at a cutoff of 570 eV with the Γ point. rev-vdW-DF2, RPBE-D3, HSE06-D3 and ωB97M-V are self-consistent single points on those structures, at 510 eV (570 for ωB97M-V). D3 is the dftd3 library's, with zero damping for RPBE and Becke–Johnson damping for HSE06. The free adsorbate is in a box, at Γ. The DFT code's cutoffs are the middle of a smooth edge, and its single points have its search for lower electronic states. The slab's runs have no spin, and that with the adsorbate was tested for a magnetic state.", "slab": "The slab was cut from the bulk crystal, with 3 trilayers, of which the lowest is held. Its back is bare and relaxed. Its cell has 72 O and 36 Zr, and one adsorbate on one side, which is 0.75 per nm².", "search": "The learned potential PET-MAD with D3 proposed poses from 80 starts and 48 further moves. DFT took a few steps in 9 trials, and went on to relax 4. The search was for the whole molecule, and didn't look for its reactions, whose products may lie much lower. Starts were put in contact, so a barrier may lie between the gas and a structure here.", "known_errors": "Against 25 measured energies of small molecules on bare MgO, TiO₂ and ZnO, r²SCAN+rVV10 passed our check. It missed them by 0.12 eV on average (20% of their mean), always binding too strongly, and changes between like cases by 0.08 eV (23%). The other methods' errors in the energies were 9% in rev-vdW-DF2, 17% in RPBE-D3, 24% in HSE06-D3 and 19% in ωB97M-V. In 76 adsorptions of molecules on silicon and, less often, its oxide and nitride, mostly weak ones, the mean differences from our values corrected to CCSD(T) were 8% (0.05 eV) for r²SCAN+rVV10, 10% for rev-vdW-DF2, 12% for ωB97M-V, 15% for RPBE-D3 and 17% for HSE06-D3. In 70 random cases, two searches that were at least as thorough as this one differed by over 0.05 eV in five (by up to 1.2 eV, or about 50%), and in a sixth only one of them found a minimum with the molecule whole. So a lower structure is missed in a few per cent or more. In 25 cases, 1.3 to 2 times the area moved the energy by 0.02 eV on average (1%), and 0.19 at most. In 27 cases on nine crystalline faces, a slab half as thick again moved it by 0.01 eV on average (1%) and 0.08 at most, but on rutile TiO₂(110) the thickness moved it by up to 0.3 eV (12%).", "adsorption_energy_eV": {"r²SCAN+rVV10": -1.84, "rev-vdW-DF2": -1.61, "RPBE-D3": -1.38, "HSE06-D3": -1.96, "ωB97M-V": -1.79}, "agreement": "The 5 functionals agree on the sign. They span 0.58 eV, or 32% of r²SCAN+rVV10's value.", "in_r²SCAN+rVV10": {"geometry": {"about": "A bond here is a distance within 0.4 Å of the sum of two covalent radii, or 0.3 Å with H.", "binding": "Its O is bonded to 1 Zr of the surface; its C is bonded to 1 O of the surface. Within the slab 1 Zr–O bond opened.", "bonds_to_the_surface": {"adsorbate O (which had bonds to 1 C) to surface Zr (which had bonds to 6 O)": {"ang": [1.98], "bond_index_ICOBI": [0.87]}, "adsorbate C (which had bonds to 2 H and 1 O) to surface O (which had bonds to 3 Zr)": {"ang": [1.44], "bond_index_ICOBI": [0.9]}}, "height_of_its_lowest_O_over_the_outermost_O_ang": 0.65, "its_most_changed_bonds_free_and_adsorbed_ang": {"C–O": [[1.198, 1.36]], "C–H": [[1.109, 1.097], [1.109, 1.101]]}, "angles_free_and_adsorbed_deg": {"at its bonded C": [[116.0, 122.0, 122.0], [109.8, 110.9, 110.9]]}, "largest_move_in_the_slab_but_for_H_ang": {"O": 1.06}, "shortest_distance_to_its_periodic_images_ang": 10.34}, "parts_of_the_energy_eV": {"straining_the_slab": 1.65, "straining_the_adsorbate": 1.67, "joining_the_two_in_those_shapes": -5.16}, "rVV10's_term_within_the_whole_eV": -0.18, "bader_charges_e": {"net_on_the_adsorbate's_atoms": -0.1, "at_its_closest_bonds_before_and_after": {"adsorbate O (which had bonds to 1 C)": [-1.14, -1.25], "surface Zr (which had bonds to 6 O)": [2.65, 2.65], "adsorbate C (which had bonds to 2 H and 1 O)": [1.1, 1.13], "surface O (which had bonds to 3 Zr)": [-1.36, -1.26]}}, "dipole_of_the_free_adsorbate_debye": 2.3, "shift_of_the_vacuum_level_on_adsorption_eV": -0.03, "vibrations": {"about": "Harmonic and unscaled. The slab is fixed but for atoms bonded to the adsorbate (unless 6.5 or more times as heavy as their partner), so some modes are partly the slab's. The zero-point change is with all of it fixed. The adsorbed list has only modes with over 12% of their kinetic energy on the adsorbate. Modes against the surface are rough, and those under 100 cm⁻¹ aren't listed.", "free_per_cm": [2906, 2856, 1813, 1530, 1265, 1194], "adsorbed_per_cm": [3004, 2941, 1516, 1416, 1266, 1183, 1145, 921, 621, 494, 391, 293, 200, 177, 150, 125], "change_of_zero_point_energy_on_adsorption_eV": 0.17}, "other_relaxed_structures": [{"binding": "Its O is bonded to 1 Zr of the surface; its C is bonded to 1 O of the surface.", "closest_bonds": ["adsorbate O (which had bonds to 1 C) to surface Zr (which had bonds to 6 O), 2.05 Å", "adsorbate C (which had bonds to 2 H and 1 O) to surface O (which had bonds to 2 Zr), 1.45 Å"], "energy_from_the_same_zero_eV": -1.71}, {"binding": "Its O is bonded to 2 Zr of the surface; its C is bonded to 1 O of the surface.", "closest_bonds": ["adsorbate O (which had bonds to 1 C) to surface Zr (which had bonds to 6 O), 2.28 Å", "adsorbate O (which had bonds to 1 C) to surface Zr (which had bonds to 7 O), 2.32 Å"], "energy_from_the_same_zero_eV": -1.45}], "structure": {"about": "In Å, from the slab's nearest atom, with z along the outward normal.", "cell_ang": [[11.97, 0.0, 0.0], [-4.981, 11.115, 0.0], [0.0, 0.0, 26.0]], "adsorbate": ["C 0.28 -0.90 1.09", "O 0.80 -2.06 0.60", "H -0.66 -1.09 1.62", "H 0.99 -0.40 1.76"], "nearest_atoms_of_the_slab": ["O 0.00 0.00 0.00", "Zr 1.08 -3.09 -1.06", "O 3.04 0.19 -0.05", "O 3.05 -2.34 -1.27", "O -0.90 -2.29 -1.81", "O -0.22 -4.63 -0.50", "Zr -1.59 -0.31 -1.43", "Zr 1.61 1.25 -0.94", "O 2.32 -4.74 -0.90", "O -3.44 -0.86 -0.86", "O -3.18 -3.48 -0.04"]}}, "orbital_levels_from_the_vacuum_eV": {"about": "A thin slab's edges differ from a thick crystal's, and may be those of either face. An empty level within 1.2 eV of the vacuum is left out.", "r²SCAN+rVV10": {"clean_slab_over_the_whole_zone": {"highest_filled": -6.85, "lowest_empty": -2.74}, "free_adsorbate": {"highest_filled": -6.51, "lowest_empty": -2.29}, "with_the_adsorbate_on_the_mesh": {"highest_filled": -6.75, "lowest_empty": -2.7, "shares_of_those_on_the_adsorbate": [0.74, 0.0]}}, "HSE06": {"clean_slab_over_the_whole_zone": {"highest_filled": -7.54, "lowest_empty": -2.34}, "free_adsorbate": {"highest_filled": -7.45, "lowest_empty": -1.79}, "with_the_adsorbate_on_the_mesh": {"highest_filled": -7.49, "lowest_empty": -2.32, "shares_of_those_on_the_adsorbate": [0.74, 0.0]}}}, "runs_below": "They are those on the slab with its adsorbate, and any that ran out of memory. The references' had like inputs, and are left out with their warnings. The first steps were stopped after six on purpose, which the DFT code can call a failure.", "run_times": ["search for poses with the learned potential PET-MAD-S 1.6.0 and D3 (112 atoms): 1,730 s on 16 vCPUs (AMD EPYC).", "r²SCAN+rVV10 first steps from several poses in the DFT code, 3 runs (112 atoms): 118 to 507 s each on 8 vCPUs (Intel Xeon).", "r²SCAN+rVV10 relaxation, 2 runs (112 atoms): 101 to 302 s each on 8 vCPUs (Intel Xeon).", "r²SCAN+rVV10 forces at displaced structures, for vibrations, in the DFT code (112 atoms): 3,276 s on 8 vCPUs (Intel Xeon).", "r²SCAN+rVV10 single point, 3 runs (112 atoms): 207 to 684 s each on 8 vCPUs (Intel Xeon).", "rev-vdW-DF2 and RPBE single points (112 atoms): 54 s on 8 vCPUs (Intel Xeon).", "HSE06 single point (112 atoms): 550 s on 8 vCPUs (Intel Xeon).", "ωB97M-V single point (112 atoms): 2,622 s on 8 vCPUs (Intel Xeon)."]}